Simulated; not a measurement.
{"formula": "C35H24Cu2N2O14", "space_group": "P-1", "property": "refractive index and optical absorption", "method": {"name": "r²SCAN+rVV10 by independent particles, moved to HSE06's gap, without excitons, local fields, phonons or spin–orbit coupling", "program": "dft", "known_error": "We have no test on magnets, and in our tests on 54 other crystals with direct gaps over 1.2 eV, it missed the refractive index measured below the gap by 3% on average."}, "notes": ["The onsets share the error of HSE06's gap. In our tests on nine magnetic oxides of copper, HSE06's gap was always wider than the measured one, by 1.4 eV on average.", "Coordinates of k are in the reciprocal axes of the conventional cell.", "The remaining notes are on the crystal's structure and ground state.", "r²SCAN binds monovalent Cu in oxides too weakly against divalent Cu and the metal, by about 0.1 eV for each Cu atom in our test against measurement. So it makes Cu₂O unstable against CuO and Cu, though the real one is stable.", "Without a U, the gap in r²SCAN+rVV10 of a compound with moments on an open d shell can be several times too narrow.", "r²SCAN+rVV10 can choose the wrong magnetic order, or give one to a crystal that really has none."], "caution": "Some of these results are doubtful; see the notes after them.", "values": {"refractive_index_at_long_wavelengths": 1.63, "electronic_permittivity": 2.67, "refractive_index_at_589_nm": 1.66, "refractive_index_at_589_nm_by_polarisation": {"at 45° from b": 1.6, "at 54° from c": 1.64, "at 25° from a": 1.73}, "birefringence_at_long_wavelengths": 0.121, "birefringence_at_589_nm": 0.125, "abbe_number": 41, "onset_of_direct_absorption_at_1_per_μm_eV": 4.61, "onset_above_band_gap_eV": 0.63, "onset_of_direct_absorption_at_10_per_μm_eV": 5.3, "direct_absorption_at_589_nm_per_μm": 0, "efficiency_of_an_ideal_solar_cell_0.5_μm_thick_by_direct_absorption_percent": 0.0}, "structure": {"cell": {"a": 9.475, "b": 10.035, "c": 10.865, "alpha": 70.62, "beta": 66.12, "gamma": 63.01}, "sites": [["N", "2i", 0.148, 0.4853, 0.5073], ["H", "2i", 0.0096, 0.6026, 0.6681], ["H", "2i", -0.0011, 0.8923, 0.6259], ["H", "2i", 0.0631, 0.7084, 0.2624], ["H", "2i", 0.1842, 0.8553, 0.3021], ["H", "2i", 0.2164, 0.0888, 0.1456], ["H", "2i", 0.2638, 0.3715, 0.3445], ["H", "2i", 0.2424, 0.1996, 0.6913], ["H", "2i", 0.2522, 0.2194, 0.9043], ["H", "2i", 0.3678, 0.6668, 0.0882], ["H", "2i", 0.3897, 0.0794, 0.2714], ["H", "2i", 0.4231, 0.9514, 0.6146], ["H", "2i", 0.4033, 0.7964, 0.8452], ["Cu", "2i", 0.3748, 0.4848, 0.5029], ["C", "1a", 0, 0, 0], ["C", "2i", 0.004, 0.5571, 0.5933], ["C", "2i", 0.0516, 0.9, 0.3176], ["C", "2i", 0.0172, 0.1844, 0.7029], ["C", "2i", 0.0498, 0.9606, 0.6412], ["C", "2i", 0.1296, 0.5725, 0.9898], ["C", "2i", 0.1451, 0.4283, 0.414], ["C", "2i", 0.1881, 0.132, 0.6787], ["C", "2i", 0.2208, 0.9066, 0.6182], ["C", "2i", 0.2898, 0.9937, 0.6354], ["C", "2i", 0.3077, 0.1419, 0.0953], ["C", "2i", 0.3272, 0.215, 0.9599], ["C", "2i", 0.329, 0.7559, 0.5762], ["C", "2i", 0.405, 0.1371, 0.1654], ["C", "2i", 0.4448, 0.2834, 0.8934], ["C", "2i", 0.4575, 0.7216, 0.036], ["C", "2i", 0.4647, 0.3634, 0.7482], ["C", "2i", 0.478, 0.7941, 0.9002], ["O", "2i", 0.0278, 0.8863, 0.9726], ["O", "2i", 0.0947, 0.5985, 0.8912], ["O", "2i", 0.1641, 0.5472, 0.0885], ["O", "2i", 0.2591, 0.6836, 0.561], ["O", "2i", 0.3636, 0.3762, 0.6929], ["O", "2i", 0.4182, 0.5872, 0.3094], ["O", "2i", 0.483, 0.7109, 0.5586]], "relaxed_in": "r²SCAN+rVV10", "starting_structure": "a measured one from the Crystallography Open Database"}, "ground_state": {"method": "r²SCAN+rVV10", "program": "dft", "energy_above_hull_meV_per_atom": 213, "magnetic_order": "antiferromagnetic"}, "notes_on_the_results": {"notes": ["Every transition is moved up by 2.68 eV, which makes the least direct gap 3.99 eV, as in HSE06. That is also its band gap, to within 0.02 eV.", "The transition across r²SCAN+rVV10's least direct gap, at the zone-boundary point k = (0.5, 0.5, 0.5), is forbidden or nearly so: its Kane energy 2|p|²/m is under 0.01 eV. The first transition at that point whose mean Kane energy is 1 eV or more lies 3.05 eV higher.", "Direct absorption that is under 1 per μm, but can still matter in a thick piece, begins at the least direct gap of 3.99 eV.", "Some polarisation reaches 1 per μm at 4.60 eV, and each has done so by 5.28 eV. But they don't all reach it at once until 6.04 eV.", "Up to 11 eV, the mean ε₂, smoothed by 0.1 eV, has 7 peaks, of which the lowest in energy and the most prominent are 0.48 at 5.3 eV, 5.9 at 7.2 eV, 5.2 at 8.1 eV and 1.5 at 10.0 eV.", "The shift exceeds the gap that it corrects, so the strength of the absorption near the edge is uncertain. Where that absorption is strong, the index is uncertain too, even at long wavelengths. In a magnet one shift for all transitions is crude, and those within an ion's own shell, which colour many such crystals, are missing. Local fields would lower the index and the absorption most for light polarised perpendicular to its chains."]}, "run_times": {"this_property": ["HSE06 single point with band energies (77 atoms, 12 k-points, bands at 7 k-points, spin-polarised): 3.9 min on 32 vCPUs (AMD EPYC).", "r²SCAN+rVV10 single point with independent-particle optics (77 atoms, 48 k-points, 342 bands, k·p interpolation between the k-points, spin-polarised): 5.0 min on 16 vCPUs (AMD EPYC).", "r²SCAN+rVV10 single point with independent-particle optics (77 atoms, 48 k-points, 1 k-point for the optics, 93 empty bands, spin-polarised): 6.1 min on 16 vCPUs (AMD EPYC).", "Together these used 5.0 vCPU-hours."]}}